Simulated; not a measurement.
{"formula": "HgCd7Te8", "space_group": "F-43m", "property": "core-level binding energy in X-ray photoemission", "of": {"line": "Te 3d5/2"}, "method": {"name": "HSE06 without the valence electrons' spin–orbit coupling, with a core electron taken out of one atom in a supercell of 64 atoms, and the valence electrons relaxed (ΔSCF)", "program": "dft", "known_error": "In our tests without moments, this calculation in HSE06 put 15 measured lines of elements past Ti too low by 0.4 to 2.8 eV, so only differences between one element's crystals should be set against measurements."}, "notes": ["The hole leaves the supercell charged. The DFT code adds 0.19 eV for its periodic images, with the electrons' permittivity of 8.1 that it gives in r²SCAN.", "Counted from the valence band's top, an energy tells as much of that top as of the atom's charge, and a spectrum that is counted from the Fermi level would lie higher.", "If the valence band's top is mainly of the p states of Te, spin–orbit coupling would raise it, and the energy with it, by tenths of an eV.", "The sites of Te are numbered as the structure lists them, and a value without a site is the mean over its atoms.", "The energies are the calculation's own, with no measured line to set their scale. In the supercell, the DFT code's search for a lower state of the electrons was off. Satellites, vibrations and surfaces are left out.", "The remaining notes are on the crystal's structure and ground state.", "Without spin–orbit coupling, a narrow gap in r²SCAN+rVV10 of a compound of Sb, Te, Hg or Tl can be too wide as well as too narrow.", "With spin–orbit coupling a gap in r²SCAN+rVV10 is usually too narrow, so it needn't be nearer the real one than the gap without."], "caution": "The crystal's structure or ground state is in some doubt; see the notes after the results.", "structure": {"cell": {"a": 13.037}, "sites": [["Hg", "4a", 0, 0, 0], ["Cd", "4b", 0.5, 0.5, 0.5], ["Cd", "24g", 0.0003, 0.25, 0.25], ["Te", "16e", 0.375, 0.375, 0.375], ["Te", "16e", 0.8747, 0.8747, 0.8747]], "relaxed_in": "r²SCAN+rVV10", "starting_structure": "an ordered model of a disordered alloy, made by putting other elements into a structure from the Materials Project or the Crystallography Open Database and relaxing it with the learned potential PET-OMat"}, "values": {"binding_energy_from_the_valence_band_top_eV": 568.87, "binding_energy_from_the_valence_band_top_by_site_eV": {"Te1": 568.88, "Te2": 568.86}, "counted_from": "the valence band's top"}, "ground_state": {"method": "r²SCAN+rVV10", "program": "dft", "energy_above_hull_meV_per_atom": 2, "magnetic_order": "none"}, "notes_on_the_results": {"notes": ["The same calculation in plain r²SCAN gives a mean of 571.79 eV. Part of that difference is the core's own, and alike in all of the element's crystals.", "The remaining notes are on the crystal's structure and ground state.", "The ground state's band edges weren't searched for again with spin–orbit coupling, so its gap with that may be too wide."]}, "run_times": {"this_property": ["HSE06 single point (16 atoms, 16 k-points): 32 s on 16 vCPUs (AMD EPYC).", "r²SCAN DFPT permittivity and Born charges with their ground state (16 atoms, 4×4×4 k-mesh, further k-points of its own for the field's response): 59 s on 16 vCPUs (AMD EPYC).", "pydefect, image-charge correction: 2 s on 4 vCPUs (AMD EPYC).", "HSE06 ΔSCF core-level binding energy from a ground state and a spin-polarised core-hole run, 2 runs (64 atoms, 4 k-points): 29 to 40 min each on 32 vCPUs (Intel Xeon).", "r²SCAN+rVV10 single point (16 atoms, 16 k-points): 10 s on 4 vCPUs (AMD EPYC).", "r²SCAN single point (16 atoms, 16 k-points): 9 s on 4 vCPUs (AMD EPYC).", "r²SCAN ΔSCF core-level binding energy from a ground state and a spin-polarised core-hole run, 2 runs (64 atoms, 4 k-points): 2.0 to 2.2 min each on 16 vCPUs (AMD EPYC).", "Together these used 38 vCPU-hours."]}}